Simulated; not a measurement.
{"formula": "KYbW2O8", "space_group": "C2/c", "property": "a calculation that gave no result", "of": "the optical frequencies, with the atoms that move in each", "method": {"name": "lattice dynamics at Γ, starting from the crystal as relaxed in rev-vdW-DF2", "program": "VASP 6.6.1", "in_general": "The harmonic frequencies at the zone centre of the primitive cell are calculated in the ground state's own method and magnetic order, for a metal or an insulator. They leave out the longitudinal shift, anharmonicity and the rest of the zone, so they can't show that a crystal is stable. Against 15 or more crystals' measurements, r²SCAN's and HSE06's highest frequency was typically 2 or 3% off, more if soft. Our DFT code gives the force constants, or VASP the forces on displaced atoms, from which our own scripts take them. The scripts impose the crystal's symmetry and the acoustic sum rule, and find the modes."}, "notes": ["Its times may leave out other runs that it had begun."], "structure": {"cell": {"a": 10.673, "b": 10.343, "c": 7.516, "beta": 130.83}, "sites": [["K", "4e", 0, 0.2028, 0.25], ["Yb", "4e", 0, 0.7719, 0.25], ["W", "8f", 0.1978, 0.5001, 0.7351], ["O", "8f", 0.0229, 0.3908, 0.9699], ["O", "8f", 0.1247, 0.0842, 0.6866], ["O", "8f", 0.1923, 0.425, 0.4468], ["O", "8f", 0.2223, 0.1586, 0.1236]], "relaxed_in": "rev-vdW-DF2", "starting_structure": "a calculated one from the Materials Project"}, "notes_on_the_results": {"notes": ["It was stopped before it finished."]}, "run_times": {"this_calculation": ["VASP, rev-vdW-DF2 forces in one displaced cell for Γ phonons, unfinished (24 atoms, 294 k-points, spin-polarised): 4.0 h on 16 vCPUs (Intel Xeon)."]}}